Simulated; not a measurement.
{"formula": "BaGa2O(BO3)2", "space_group": "R32", "property": "surface energy and band edges", "of": {"face": "(0 0 0 1)", "termination": "half a plane of Ba, with O3B at 1.75 Å beneath it as cut"}, "method": {"name": "r²SCAN on a slab", "program": "dft"}, "notes": ["The cut leaves half of one plane on each side, and a face that ends in a whole plane can have very different values.", "The cut breaks 13.7 Ba–O (2.70 Å) bonds per nm², for the two new faces together.", "The slab is bare and stoichiometric. A learned potential (PET-OMat) chose its cut and starting positions, from which r²SCAN relaxed it, with its middle held.", "The remaining notes are on the crystal's structure and ground state.", "The gap in r²SCAN is typically 20 to 30% too narrow, by our tests."], "caution": "Some of these results are doubtful; see the notes after them.", "structure": {"cell": {"a": 5.034, "c": 25.68}, "sites": [["Ba", "3a", 0, 0, 0], ["Ga", "6c", 0, 0, 0.4321], ["B", "6c", 0, 0, 0.263], ["O", "3b", 0, 0, 0.5], ["O", "18f", 0.0357, 0.4297, 0.9327]], "relaxed_in": "r²SCAN", "starting_structure": "a calculated one from the Alexandria database", "slab": {"atoms": 72, "thickness_A": 25.7, "surface_cell": {"a": 5.03, "b": 8.72, "gamma": 90.0}}}, "values": {"surface_energy_J_per_m2": null, "ionisation_energy_eV": null, "electron_affinity_eV": null}, "ground_state": {"method": "r²SCAN", "program": "dft", "energy_above_hull_meV_per_atom": 55, "magnetic_order": "none"}, "notes_on_the_results": {"notes": ["More than 3.5 Å below the face, neighbouring atoms move 0.6 Å against each other as the slab relaxes, so it may no longer be a piece of this crystal. So its figures are unreliable, and none is given as a value.", "The remaining notes are on the crystal's structure and ground state.", "The crystal lies 55 meV per atom above another structure of this formula, a measured one (COD 6000028) in space group Cmcm."], "on_the_method": {"known_error": "None applies, since it gives no value."}}, "run_times": {"this_property": ["The learned potential PET-OMat, first guess at the structure, which DFT may not use (12 atoms): 10 s on 4 vCPUs (AMD EPYC).", "The learned potential PET-OMat, screening and relaxations of candidate slabs, 3 runs (at most 128 atoms): from 2.0 min (1 face) to 21 min (12 faces) on 16 vCPUs (AMD EPYC), summing to 27 min.", "r²SCAN relaxation in a fixed cell, 6 runs (8 k-points, cell with vacuum): from 17 s (36 atoms, 9 steps) to 64 s (48 atoms, 9 steps) on 16 vCPUs, summing to 4.3 min.", "r²SCAN single point, 6 runs: from 19 s (12 atoms, 56 k-points) to 59 s (36 atoms, 6 k-points, cell with vacuum) on 4 vCPUs (Intel Xeon), summing to 4.1 min.", "r²SCAN single point, 8 runs: from 15 s (36 atoms, 12 k-points, cell with vacuum) to 6.9 min (60 atoms, 66 k-points, cell with vacuum) on 16 vCPUs, summing to 13 min.", "r²SCAN single point with band energies, 3 runs (cell with vacuum): from 45 s (60 atoms, 8 k-points, bands at 18 k-points) to 72 s (72 atoms, 12 k-points, bands at 22 k-points) on 16 vCPUs (AMD EPYC), summing to 2.8 min.", "r²SCAN single point with band energies (12 atoms, 32 k-points, bands at 1 k-point): 8 s on 4 vCPUs (Intel Xeon).", "HSE06 single point, 3 runs: from 7 s (12 atoms, 32 k-points) to 57 s (36 atoms, 6 k-points, cell with vacuum) on 16 vCPUs (AMD EPYC), summing to 1.9 min.", "Together these used 13 vCPU-hours.", "These runs were for 4 cuts of its faces together."]}}